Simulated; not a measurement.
{"subject": "γ-InSe with P on 2% of the Se sites (3.4×10²⁰ cm⁻³)", "series": ["Dopants on 2% of the Se sites of γ-InSe (3.4×10²⁰ cm⁻³)", "P on Se in γ-InSe"], "host": {"name": "γ-InSe", "space_group": "R3m", "conventional_vectors_ang": {"a": [4.019, 0.0, 0.0], "b": [-2.01, 3.481, 0.0], "c": [0.0, 0.0, 25.252]}, "about": "Its lattice was relaxed beforehand in our DFT code, with r²SCAN+rVV10. It's the bulk layered crystal, and not a monolayer. Where the cell has several layers, only one holds a dopant.", "conduction_edge_at": "Z", "valence_edge_at": "Z"}, "cell": {"about": "One neutral dopant in a periodic cell with the undoped lattice, so the dopants form an ordered array, all of them substitutional, with no pairs, clusters or compensating defects. It doesn't show whether so much can be dissolved, or how much of it would be active in a real sample. In particular, one neutral dopant can't form a negative DX centre by taking another's electron.", "formula": "In50Se49P", "nearest_dopants_apart_ang": 14.3, "vectors_ang": [[-10.048, -5.801, 8.417], [-10.048, 5.801, -8.417], [0.0, -11.602, -8.417]]}, "structure": {"method": "r²SCAN+rVV10 in VASP 6.6.1 (our patched build), on a k-mesh of 3×3×3, through Γ, with our own optimiser. PBEsol first relaxed 12 starts with no symmetry in a cell of 64 atoms: the dopant on each of the 2 distinct sites, and on the best one or two, with its neighbours moved out or in, with a bond broken in either of two ways, and shaken. r²SCAN+rVV10 then relaxed the lowest few there, each with the symmetry that it nearly had, and the best once more with no symmetry and a bond stretched. The lowest, and up to three others that might be lower at this concentration, were then relaxed in this cell. A form with less symmetry is taken only if it's lower by about 0.03 eV. In r²SCAN+rVV10, a dopant whose valence differs from the replaced atom's began with a moment, and unless one is given lost it, or was lower without it. A hybrid's own relaxation, which wasn't run, might trap a carrier that this leaves free.", "site": "Se 3a, beside 3 In (in its layer's lower half, along z)", "point_group": "3m", "keeps_the_site's_symmetry": true, "dopant's_move_ang": 0.06, "bonds_ang": ["In 2.512", "In 2.512", "In 2.512"], "the_replaced_atom's_bonds_ang": ["In 2.645", "In 2.645", "In 2.645"], "atoms_near_the_dopant_ang": ["P 0.000 0.000 0.000", "In 1.902 1.098 1.218", "In -1.902 1.098 1.218", "In 0.000 -2.197 1.218", "Se -2.009 -1.160 -3.008", "Se 0.000 2.320 -3.008", "Se 2.009 -1.160 -3.008", "Se -2.019 3.498 0.063", "Se 2.020 -3.498 0.063", "Se -2.020 -3.498 0.063", "Se -4.039 -0.001 0.063", "Se 2.019 3.498 0.063", "Se 4.039 -0.001 0.063"], "other_forms": [{"energy_over_it_eV": 0.01, "site": "Se 3a, beside 3 In (in its layer's upper half, along z)", "point_group": "3m", "keeps_the_site's_symmetry": true, "dopant's_move_ang": 0.06, "bonds_ang": ["In 2.513", "In 2.513", "In 2.513"]}], "notes": ["Another site or form lies close, and the other methods might prefer it."]}, "lattice_strain": {"method": "r²SCAN+rVV10 in VASP 6.6.1 (our patched build): the doped cell's stress, less the undoped cell's and corrected for the plane waves' cutoff and the forces left on its atoms, over the host's stiffness. This is the strain that would free the cell, to first order, averaged over the dopant's orientations. It includes the free carriers' own effect. The bands below are at the undoped lattice, and the gap's further change is the undoped host's under this strain, in r²SCAN+rVV10.", "known_error": "Against measured lattices, for 17 dopants in Si, Ge, diamond, GaAs, GaSb and two oxides, the median error in the strain over the dopants' density was 0.25 Å³, or 9%, with every sign right, which passed our check. In those oxides, Nb's in SrTiO₃ was 1% too large, and Sn's in In₂O₃ 37% too small. It has no layered host.", "mean_linear_strain_percent": -0.16, "by_axis_percent": {"across c": 0.182, "along c": -0.845}, "linear_strain_over_the_dopants'_density_ang3": -4.71, "gap's_further_change_eV": -0.074}, "bands": {"method": "Each method is a self-consistent run in VASP 6.6.1 (our patched build) on the structure above, with a Gaussian smearing of 0.08 eV and no spin–orbit coupling. Our own script unfolds its orbitals by projecting them on the host's Bloch states. A doped cell's band edge is where most of the weight of the host's edge state has gone, so the dopant's own states may lie in the gap beyond it. Where the dopant splits degenerate states, an edge or valley is the mean of those that fold onto one k-point of the cell. Changes are from the same cell with no dopant, and an edge's own shift is against the mean potential at the cores of the host's atoms beyond the dopant's neighbours. A share on an atom is that of the weight within all the atoms' spheres. Carriers count as free where over half of their orbital (or 35%, if that gives a whole number of them) lies on the host's few states nearest the edge, or nearly all on its nearest dozen, and the edge itself holds some. Two filled orbitals that share one such state evenly count as one. The plane waves reach 330 eV, with the PAW files In_d_GW, P_GW and Se_GW. The undoped host's Fermi surface for that many carriers comes from fine k-meshes of its primitive cell, in the same method, at 0 K, and gives the rigid bands' values. The unfolded band's shift and slope at 4 pairs of k-points then give the values with the dopant, and those with the same carriers in a uniform background in its place. Those points lie away from the array's Bragg planes, on HSE06's surface for the nearest of 0.5, 1, 2 or 3 carriers in the cell. An ordered array also slows an orbital just by mixing in the host's states that it folds nearby, as a random alloy wouldn't. So the slope is divided by that which the same mixture of up to 14 of the nearest would have in the rigid bands. The Fermi level and the edges keep the array's repulsion between those states, except among nearly level ones, whose mean is taken. The optical mass is ne²/ε₀ωp², with ωp unscreened, so a measured plasma edge lies lower by about √ε∞. It has no enhancement by phonons. None of these functionals has the carriers' dynamical screening, which narrows a real doped crystal's gap, and only the hybrid has part of their exchange. The absorption edge is the lowest vertical transition that the carriers don't block, whether or not it's allowed, with no excitons or band tails. The band that holds no carriers is taken to shift as its edge does. The array folds host states near the valence edge onto each other, and the dopant's self-consistent potential mixes them. The scattering potential is the root-mean-square matrix element between those that first become nearly level, about 0.27 eV from the edge and 0.62 Å⁻¹ apart, times the cell's volume. Where a second band is nearly level at the same wavevector, the mean includes the element with it too, which may be zero by symmetry. In the Born approximation the rate of scattering between them goes as its square. It isn't a mobility, and says nothing of scattering between other states. It's left out where the dopant mixes them strongly with further levels.", "known_error": "The masses missed our check against measured plasma energies: for 10 pairs of host and dopant, HSE06's median error was 32%, and the meta-GGAs' 19 to 34%. In HSE06, Mo in In₂O₃ got no mass, and counts as a miss. P in Ge was within 1%, Sn in In₂O₃ about 10% too light, C in GaAs 45% too heavy, and Nb in SrTiO₃ 65% too light. Two labs' masses for Al in ZnO themselves differ by a factor of 1.8. The rise of the absorption edge, or of the Fermi level over the valence edge, missed our check: for 10 donors in oxides and GaN, HSE06's was always above the measured one, by a median of 0.24 eV, or 82%, and the meta-GGAs' by 0.23 to 0.29 eV. It had the right order in 39 of the 41 pairs of one lab's samples that differ by over 0.05 eV. The gap's narrowing by carriers missed our check: for Si in β-Ga₂O₃ and Zn in GaAs, HSE06 gave only about 12% of that inferred from measurements, and the meta-GGAs about 5%. In our tests on F in ZnO and Al in Si, a cutoff of 620 eV with finer grids moved the meta-GGAs' change of gap, Fermi level and mass by at most 1%. For Al in 54 atoms of Si, a finer k-mesh moved HSE06's by 3%, 1% and under 1%. The array's shape matters. For 147 dopants in two shapes of cell, scaled to one concentration, r²SCAN's change of gap differed by a median of 0.012 eV (28% of it), and for one in ten by over 0.04 eV, or more than its own size. Between two shapes of cell, for 120 donors and acceptors in r²SCAN, the dopant's effect on the Fermi level differed by a median of 0.006 eV (2% of its depth), and for one in ten by over 0.04 eV (9%). Its effect on the mass differed by under 4% of the mass for nine in ten. ", "r²SCAN, a meta-GGA": {"k_mesh": "3×3×3, through Γ", "spin": "It was run without spin.", "outcome": "Each dopant gives 1 free hole to the host's valence band, or 3.4×10²⁰ cm⁻³.", "undoped_gap_eV": 0.812, "gap_change_eV": -0.053, "conduction_edge": {"shift_eV": 0.037, "weight_kept_percent": 99, "on_the_dopant_percent": 0.8}, "valence_edge": {"shift_eV": 0.09, "weight_kept_percent": 92, "on_the_dopant_percent": 6.5, "split_between": [{"shift_eV": -0.511, "weight_percent": 8}, {"shift_eV": 0.09, "weight_percent": 92}]}, "free_holes": {"with_the_dopant": {"fermi_level_below_the_valence_edge_eV": 0.211, "fermi_level_below_the_conduction_edge_eV": 0.97, "absorption_edge's_rise_eV": 0.375, "optical_mass_in_electron_masses": 0.495, "unscreened_plasma_energy_eV": 0.973}, "undoped_in_a_uniform_background": {"gap_change_eV": 0.011, "fermi_level_below_the_valence_edge_eV": 0.239, "absorption_edge's_rise_eV": 0.466, "optical_mass_in_electron_masses": 0.488, "unscreened_plasma_energy_eV": 0.979}, "undoped_with_rigid_bands": {"fermi_level_below_the_valence_edge_eV": 0.239, "absorption_edge's_rise_eV": 0.456, "optical_mass_in_electron_masses": 0.486, "optical_mass_by_axis": {"across c": 1.41, "along c": 0.211}, "unscreened_plasma_energy_eV": 0.981, "states_at_the_fermi_level_per_eV_cm3": 2.4e+21}, "rigid_bands'_change_with_spin_orbit_coupling": {"fermi_level's_depth_eV": 0.012, "optical_mass_percent": 1}}, "band_at_the_fermi_surface": {"slope_over_the_undoped_band's": 0.98, "at_each_pair_of_k_points": [0.97, 0.98, 0.98, 1.0], "with_only_the_seven_nearest_put_down_to_the_array": 0.96, "with_the_array's_own_slowing": 0.77, "weight_kept_percent": 74, "on_the_dopant_percent": 11.0, "mostly_in_its_shell": "p", "on_the_replaced_atom_when_undoped_percent": 1.4}, "scattering_potential_for_holes_eV_ang3": 220.0}, "TASK, a meta-GGA made for band gaps": {"k_mesh": "3×3×3, through Γ", "spin": "It was run without spin.", "outcome": "Each dopant gives 1 free hole to the host's valence band, or 3.4×10²⁰ cm⁻³.", "undoped_gap_eV": 1.487, "gap_change_eV": -0.063, "conduction_edge": {"shift_eV": 0.038, "weight_kept_percent": 99, "on_the_dopant_percent": 0.7}, "valence_edge": {"shift_eV": 0.101, "weight_kept_percent": 91, "on_the_dopant_percent": 7.3, "split_between": [{"shift_eV": -0.504, "weight_percent": 9}, {"shift_eV": 0.101, "weight_percent": 91}]}, "free_holes": {"with_the_dopant": {"fermi_level_below_the_valence_edge_eV": 0.211, "fermi_level_below_the_conduction_edge_eV": 1.635, "absorption_edge's_rise_eV": 0.357, "optical_mass_in_electron_masses": 0.546, "unscreened_plasma_energy_eV": 0.926}, "undoped_in_a_uniform_background": {"gap_change_eV": 0.011, "fermi_level_below_the_valence_edge_eV": 0.248, "absorption_edge's_rise_eV": 0.469, "optical_mass_in_electron_masses": 0.526, "unscreened_plasma_energy_eV": 0.943}, "undoped_with_rigid_bands": {"fermi_level_below_the_valence_edge_eV": 0.248, "absorption_edge's_rise_eV": 0.458, "optical_mass_in_electron_masses": 0.524, "optical_mass_by_axis": {"across c": 1.33, "along c": 0.237}, "unscreened_plasma_energy_eV": 0.945, "states_at_the_fermi_level_per_eV_cm3": 2.3e+21}}, "band_at_the_fermi_surface": {"slope_over_the_undoped_band's": 0.96, "at_each_pair_of_k_points": [0.93, 0.95, 0.95, 0.99], "with_only_the_seven_nearest_put_down_to_the_array": 0.94, "with_the_array's_own_slowing": 0.72, "weight_kept_percent": 70, "on_the_dopant_percent": 13.0, "mostly_in_its_shell": "p", "on_the_replaced_atom_when_undoped_percent": 1.5}, "scattering_potential_for_holes_eV_ang3": 260.0, "notes": ["The mass with the dopant is rough, and may change much with the cell, since the band keeps only 70% of its weight at the sampled k-points."]}, "LAK, a meta-GGA made for gaps and bonding": {"k_mesh": "3×3×3, through Γ", "spin": "It was run without spin.", "outcome": "Each dopant gives 1 free hole to the host's valence band, or 3.4×10²⁰ cm⁻³.", "undoped_gap_eV": 1.152, "gap_change_eV": -0.058, "conduction_edge": {"shift_eV": 0.038, "weight_kept_percent": 99, "on_the_dopant_percent": 0.7}, "valence_edge": {"shift_eV": 0.096, "weight_kept_percent": 91, "on_the_dopant_percent": 7.1, "split_between": [{"shift_eV": -0.493, "weight_percent": 8}, {"shift_eV": 0.096, "weight_percent": 91}]}, "free_holes": {"with_the_dopant": {"fermi_level_below_the_valence_edge_eV": 0.204, "fermi_level_below_the_conduction_edge_eV": 1.298, "absorption_edge's_rise_eV": 0.356, "optical_mass_in_electron_masses": 0.518, "unscreened_plasma_energy_eV": 0.951}, "undoped_in_a_uniform_background": {"gap_change_eV": 0.007, "fermi_level_below_the_valence_edge_eV": 0.237, "absorption_edge's_rise_eV": 0.453, "optical_mass_in_electron_masses": 0.504, "unscreened_plasma_energy_eV": 0.964}, "undoped_with_rigid_bands": {"fermi_level_below_the_valence_edge_eV": 0.237, "absorption_edge's_rise_eV": 0.446, "optical_mass_in_electron_masses": 0.503, "optical_mass_by_axis": {"across c": 1.44, "along c": 0.219}, "unscreened_plasma_energy_eV": 0.965, "states_at_the_fermi_level_per_eV_cm3": 2.4e+21}}, "band_at_the_fermi_surface": {"slope_over_the_undoped_band's": 0.97, "at_each_pair_of_k_points": [0.95, 0.96, 0.97, 0.99], "with_only_the_seven_nearest_put_down_to_the_array": 0.94, "with_the_array's_own_slowing": 0.74, "weight_kept_percent": 71, "on_the_dopant_percent": 12.0, "mostly_in_its_shell": "p", "on_the_replaced_atom_when_undoped_percent": 1.4}, "scattering_potential_for_holes_eV_ang3": 240.0}, "no_result": {"HSE06": "It wasn't run in this cell."}, "agreement": "The methods agree on the number of free carriers. At the undoped lattice the gap narrows in r²SCAN, TASK and LAK. Against the rigid bands', the optical mass changes by no more than 8% in r²SCAN, TASK and LAK."}, "run_times": ["PBEsol relaxation of a doped cell in VASP, 12 runs (64 atoms): 344 to 874 s each on 8 vCPUs (AMD EPYC).", "r²SCAN+rVV10 relaxation of a doped cell in VASP, 5 runs (64 to 100 atoms): 1,170 to 6,111 s each on 32 vCPUs (AMD EPYC, Intel Xeon).", "r²SCAN bands of the doped cell in VASP (100 atoms): 1,599 s on 32 vCPUs (AMD EPYC).", "r²SCAN bands of the undoped cell in VASP (100 atoms): 2,318 s on 32 vCPUs (AMD EPYC).", "r²SCAN bands of the undoped cell with carriers in a uniform background in VASP (100 atoms): 2,291 s on 32 vCPUs (Intel Xeon).", "TASK bands of the doped cell in VASP (100 atoms): 2,970 s on 32 vCPUs (AMD EPYC).", "TASK bands of the undoped cell in VASP (100 atoms): 2,125 s on 32 vCPUs (AMD EPYC).", "TASK bands of the undoped cell with carriers in a uniform background in VASP (100 atoms): 2,503 s on 32 vCPUs (AMD EPYC).", "LAK bands of the doped cell in VASP (100 atoms): 2,360 s on 32 vCPUs (AMD EPYC).", "LAK bands of the undoped cell in VASP (100 atoms): 1,933 s on 32 vCPUs (AMD EPYC).", "LAK bands of the undoped cell with carriers in a uniform background in VASP (100 atoms): 2,733 s on 32 vCPUs (Intel Xeon).", "r²SCAN+rVV10 stress of the doped cell in VASP (100 atoms): 2,486 s on 32 vCPUs (Intel Xeon).", "r²SCAN+rVV10 stress of the undoped cell in VASP (100 atoms): 3,310 s on 32 vCPUs (Intel Xeon)."]}